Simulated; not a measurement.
{"formula": "C16H12FeO2Se", "space_group": "P-1", "property": "effective masses", "method": {"name": "r²SCAN+rVV10 without spin–orbit coupling or phonons, as the bare bands' conductivity masses, averaged over each edge's carriers at 300 K", "program": "The DFT code and BoltzTraP2 26.3.1"}, "notes": ["A carrier's mass is the harmonic mean over directions.", "The distance to the next band is the least at one k-point, among the states within 0.1 eV of the edge.", "Values are capped at 50 mₑ. A heavier mass is only rough, and the interpolation's noise can make it far too light.", "Coordinates of k are in the reciprocal axes of the conventional cell."], "caution": "Some of these results are doubtful; see the notes after them.", "values": {"electron_mass_mₑ": 3.1, "electron_masses_by_direction_mₑ": {"at 3° from b": 1.2, "at 30° from [101]": 10, "at 13° from [10−1]": "over 50"}, "electron_density_of_states_mass_mₑ": 5.5, "effective_density_of_conduction_states_at_300_K_per_cm3": 3.3e+20, "conduction_bottom_at": "near k = (0.15, 0.02, −0.42)", "distance_to_the_next_conduction_band_eV": 0.22, "hole_mass_mₑ": 5.5, "hole_masses_by_direction_mₑ": {"at 13° from [111]": 2.0, "at 27° from [1−1−1]": 31, "at 21° from b": "over 50"}, "hole_density_of_states_mass_mₑ": 9.1, "effective_density_of_valence_states_at_300_K_per_cm3": 6.9e+20, "valence_top_at": "zone-boundary point k = (0.5, 0, 0)", "distance_to_the_next_valence_band_eV": 0.01}, "structure": {"cell": {"a": 6.418, "b": 8.739, "c": 12.94, "alpha": 105.72, "beta": 96.29, "gamma": 96.79}, "sites": [["Fe", "2i", 0.1962, 0.1492, 0.3442], ["H", "2i", 0.0144, 0.3585, 0.509], ["H", "2i", 0.0735, 0.1597, 0.0433], ["H", "2i", 0.0686, 0.2702, 0.948], ["H", "2i", 0.087, 0.4505, 0.3291], ["H", "2i", 0.1192, 0.6508, 0.8467], ["H", "2i", 0.188, 0.5315, 0.0957], ["H", "2i", 0.2229, 0.113, 0.9358], ["H", "2i", 0.3495, 0.2369, 0.5723], ["H", "2i", 0.3682, 0.7529, 0.5659], ["H", "2i", 0.4265, 0.8428, 0.957], ["H", "2i", 0.4677, 0.3789, 0.2836], ["H", "2i", 0.5072, 0.2764, 0.7918], ["C", "2i", 0.0278, 0.7622, 0.3129], ["C", "2i", 0.0748, 0.9123, 0.6988], ["C", "2i", 0.1158, 0.3379, 0.7458], ["C", "2i", 0.1547, 0.3499, 0.4702], ["C", "2i", 0.1711, 0.2122, 0.9934], ["C", "2i", 0.1919, 0.3959, 0.3745], ["C", "2i", 0.2643, 0.0431, 0.2211], ["C", "2i", 0.2717, 0.6112, 0.8582], ["C", "2i", 0.2906, 0.4495, 0.8103], ["C", "2i", 0.3331, 0.286, 0.5043], ["C", "2i", 0.3391, 0.4902, 0.109], ["C", "2i", 0.3574, 0.3293, 0.0617], ["C", "2i", 0.3947, 0.3604, 0.3514], ["C", "2i", 0.4451, 0.7191, 0.9203], ["C", "2i", 0.4816, 0.2906, 0.4307], ["C", "2i", 0.4895, 0.4007, 0.8278], ["O", "2i", 0.2541, 0.9495, 0.7278], ["O", "2i", 0.3057, 0.9701, 0.1399], ["Se", "2i", 0.233, 0.9138, 0.4038]], "relaxed_in": "r²SCAN+rVV10", "starting_structure": "a measured one from the Crystallography Open Database"}, "ground_state": {"method": "r²SCAN+rVV10", "program": "dft", "energy_above_hull_meV_per_atom": 271, "magnetic_order": "none"}, "notes_on_the_results": {"notes": ["The conduction band comes within 0.02 eV of its bottom at Γ too.", "Electrons, whose edge lies at a point near k = (0.15, 0.02, −0.42): 1.16 mₑ at 3° from b, 9.97 at 30° from [101] and 82 at 13° from [10−1], with a harmonic mean of 3.09. Their band comes within 0.02 eV of that edge at Γ. Their density-of-states mass, with all bands and valleys, is 5.54 mₑ. At the edge's own wavevector, the next band lies 0.33 eV higher. Among the states within 0.1 eV of the edge, that vertical distance falls to about 0.22 eV.", "Holes, whose edge lies at the zone-boundary point k = (0.5, 0, 0): 1.97 mₑ at 13° from [111], 31.2 at 27° from [1−1−1] and 130 at 21° from b, with a harmonic mean of 5.49. Their density-of-states mass, with all bands and valleys, is 9.12 mₑ. At the edge's own wavevector, the next band lies 0.25 eV lower. Among the states within 0.1 eV of the edge, that vertical distance falls to about 0.01 eV.", "HSE06 puts the conduction bottom near k = (0.17, 0, −0.5), so the electrons' masses may differ from these.", "The remaining notes are on the crystal's structure and ground state.", "Its volume ends 8% smaller than in the measured structure from which it began. The calculation leaves out thermal and zero-point expansion.", "In our tests on crystals of molecules, so narrow a gap in r²SCAN+rVV10 was typically 40 to 50% narrower than HSE06's."], "on_the_method": {"known_error": "We have no test on crystals of molecules or on bands as narrow as its electrons' and holes', whose masses depend strongly on the functional, and whose real carriers often hop as small polarons."}}, "run_times": {"this_property": ["r²SCAN+rVV10 single point with band energies, 6 runs (64 atoms, 24 k-points): from 9 s (bands at 1 k-point) to 55 s (bands at 320 k-points) on 16 vCPUs (AMD EPYC), summing to 3.7 min.", "BoltzTraP2, band interpolation and Boltzmann transport (64 atoms, 4 bands, 561 irreducible k-points): 4 s on 4 vCPUs (Intel Xeon).", "Together these used 60 vCPU-minutes."]}}